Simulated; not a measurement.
{"formula": "TeO3", "space_group": "R-3c", "property": "point defect", "of": {"defect": "N on O's site"}, "method": {"name": "r²SCAN supercell at one k-point, searched from several starting structures in PBEsol, corrected for its size, and set against HSE06's band edges", "program": "VASP 6.6.1, with our DFT code for the band edges and the permittivity, and pydefect 0.10.1 for the correction", "known_error": "Twenty-four acceptors' levels were 0.26 eV from measured ones on average, and mostly too deep; formation energies were 0.5 eV off for Schottky and Frenkel pairs, nearly all in halides, and a like calculation of neutral oxygen vacancies was 0.8 eV off."}, "notes": ["Charges from +3 to −1 were calculated, in a supercell of 64 atoms whose images lie 9.9 Å apart. There, at one mean-value k-point, away from Γ, VASP relaxed 13 defect structures with PBEsol, and then, with r²SCAN, the best at each charge that the defect held. A relaxation stops, often at its first step in the second functional, once it is predicted to gain under 4 meV more in the first or 8 meV in the second, and that gain is counted. One that runs out of steps may have up to 50 meV left. The size correction (after Kumagai and Oba) uses a static permittivity of 11.6 to 14.7 by axis.", "The remaining notes are on the crystal's structure and ground state.", "The gap in r²SCAN is typically 20 to 30% too narrow, by our tests."], "caution": "Some of these results are doubtful; see the notes after them.", "values": {"host_band_gap_eV": 2.93, "stable_charges": null, "transition_levels": [{"charges": "+3/+2", "above_valence_band_eV": 1.07, "below_conduction_band_eV": 1.86}, {"charges": "+2/+1", "above_valence_band_eV": null, "below_conduction_band_eV": null}, {"charges": "+1/0", "above_valence_band_eV": null, "below_conduction_band_eV": null}, {"charges": "0/-1", "above_valence_band_eV": 2.85, "below_conduction_band_eV": 0.08}], "formation_energy_with_fermi_level_at_valence_band_top_eV": {"+3": 0.44, "+2": 1.51, "+1": null, "0": 4.84, "-1": 7.69}, "formation_energy_with_fermi_level_in_mid_gap_eV": null, "growth_for_these_energies": {"chemical_potentials_from_elements_at_0_K_eV": {"N": -1.03, "O": -0.45}, "in_equilibrium_with": ["N₂ gas at 1000 K and 1 bar", "solid Te₂O₅ from the Materials Project"]}, "unpaired_electrons": {"+3": 0, "+2": 1, "+1": 0, "0": 1, "-1": 0}}, "structure": {"cell": {"a": 4.945, "c": 13.079}, "sites": [["Te", "6b", 0, 0, 0], ["O", "18e", 0.3644, 0, 0.25]], "relaxed_in": "r²SCAN", "starting_structure": "a measured one from the Crystallography Open Database"}, "ground_state": {"method": "r²SCAN", "program": "our DFT code", "energy_above_hull_meV_per_atom": 0, "magnetic_order": "none"}, "notes_on_the_results": {"notes": ["Aligned by the mean electrostatic potential, HSE06's valence-band top lies 0.90 eV below r²SCAN's, and its conduction-band bottom 0.14 eV above r²SCAN's, whose gap is 1.90 eV with the supercell's settings. These values leave out spin–orbit coupling, which hardly changes the ground state's gap. Unless it is said below, a deep level stays put while those edges move, so its depth changes by that edge's shift.", "At a charge of −1, it has 2 Te at 1.90 Å, where O had 2 Te at 1.92 Å. At a charge of 0, with one unpaired electron and 82% of the atoms' spin on one N, it has 2 Te at 2.02 Å, where O had 2 Te at 1.92 Å. At a charge of +2, with one unpaired electron and 88% of the atoms' spin on one N and one O, it has 1 O at 1.32 Å, where O had 2 Te at 1.92 Å, and lies 0.7 Å off the site, and one O atom has moved 0.9 Å towards the defect's site. At a charge of +3, it has 1 O at 1.21 Å, where O had 2 Te at 1.92 Å, and lies 0.6 Å off the site, and one O atom has moved 1.1 Å towards the defect's site.", "By these energies the crystal can't form from O₂ at 1000 K and 1 bar (−1.10 eV for O), so the growth that needs the least of that gas is taken, whether or not it is the best.", "The closed shell at a charge of +1 came out unstable beside a stable open one, from whose structure it wasn't started. So a lower form or spin of it may have been missed, and its energy and levels aren't settled. That charge may be the lowest in mid-gap, so the energy there isn't settled.", "These numbers aren't settled, and are only for information. The charges that came out stable are +3, +2, 0 and −1. With the Fermi level at the valence-band top, the formation energy came out at 3.67 eV at a charge of +1. Counted from the valence-band top, the runs put the level (+2/0) at 1.66 eV. In mid-gap the formation energy came out at 4.44 eV.", "The level (0/−1) lies inside r²SCAN's own conduction band, and would leave the gap if it moved with that edge to HSE06's. The level (0/−1) lies so near the conduction-band bottom that the charge −1 may not be stable. Its structure at a charge of +1 isn't described here, and may differ by bonds that are broken or made. Only the nearest neighbours are listed, so longer bonds may be left out. HSE06 often makes so wide a gap too narrow, by a few tenths of an eV or, in the widest, by over 2 eV, so levels may lie further from one edge or both than is given, and one just inside the true gap may be missed. The edges' error also passes into the formation energies of charged states, and of those with a shallow or localised carrier."]}, "run_times": {"this_property": ["Our DFT code, r²SCAN single point (8 atoms, 100 k-points): 5 s on 4 vCPUs (AMD EPYC).", "Our DFT code, HSE06 single point with band energies (8 atoms, 100 k-points, bands at 2 k-points): 22 s on 16 vCPUs (AMD EPYC).", "Our DFT code, r²SCAN single point with band energies (8 atoms, 6×6×6 k-mesh, bands at 4 k-points): 5 s on 4 vCPUs (AMD EPYC).", "Our DFT code, r²SCAN DFPT Γ-point phonons, permittivity and Born charges with their ground state (8 atoms, 196 k-points, 196-point k-mesh for the density and further k-points of its own for the field's response): 22 s on 16 vCPUs (AMD EPYC).", "pydefect, finite-size charge corrections, 14 runs: 2 to 3 s each on 4 vCPUs (AMD EPYC), summing to 35 s.", "Its runs, timed or not, include those on the perfect crystal, and any on an element, but not those behind its hull of competing phases."]}}